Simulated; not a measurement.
{"formula": "Ca2NF", "space_group": "R3m", "property": "Bader charges", "method": {"name": "r²SCAN, with Bader's analysis of the density", "program": "our DFT code", "known_error": "In our tests on over 100 crystals, our DFT code's and VASP's mean charges of an element differed by 0.01 e in the median, and by about 0.3 e at most, in perchlorates, where our DFT code's match a calculation with all the electrons."}, "notes": ["A Bader charge is not an oxidation state: in a salt it's usually smaller, and in an alloy it also counts how the atoms share the space.", "Our own script averages the atoms' charges, and gives any maximum of the density on a bond between two like atoms of a non-metal or metalloid to those atoms.", "The remaining notes are on the crystal's structure and ground state.", "The gap in r²SCAN is typically 20 to 30% too narrow, by our tests."], "caution": "The crystal's structure or ground state is in some doubt; see the notes after the results.", "values": {"mean_charges_e": {"Ca": 1.44, "N": -1.98, "F": -0.9}, "mean_basin_volumes_Å3": {"Ca": 13.2, "N": 18.7, "F": 17.4}}, "structure": {"cell": {"a": 3.468, "c": 18.011}, "sites": [["Ca", "3a", 0, 0, 0], ["Ca", "3a", 0, 0, 0.1921], ["N", "3a", 0, 0, 0.5953], ["F", "3a", 0, 0, 0.4223]], "relaxed_in": "r²SCAN", "starting_structure": "a calculated one from the Alexandria database"}, "ground_state": {"method": "r²SCAN", "program": "our DFT code", "energy_above_hull_meV_per_atom": 79, "magnetic_order": "none"}, "notes_on_the_results": {"notes": ["The remaining notes are on the crystal's structure and ground state.", "The crystal lies 79 meV per atom above another structure of this formula, one from the Materials Project in space group I4_1/amd."]}, "run_times": {"this_property": ["Our DFT code, r²SCAN single point with Bader charges (4 atoms, 578 k-points): 9 s on 4 vCPUs (Intel Xeon)."]}}